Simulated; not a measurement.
{"formula": "K2Na(O2)4", "space_group": "P-1", "property": "effective masses", "method": {"name": "r²SCAN without spin–orbit coupling or phonons, as the bare bands' conductivity masses, averaged over each edge's carriers at 300 K", "program": "The DFT code and BoltzTraP2 26.3.1"}, "notes": ["A carrier's mass is the harmonic mean over directions.", "The distance to the next band is the least at one k-point, among the states within 0.1 eV of the edge.", "A density-of-states mass is that of one band with both spins which would hold as many carriers.", "The moments are held in their order, which a real crystal may have lost at 300 K. Another order, even of nearly the same energy, can halve or double a heavy mass.", "Coordinates of k are in the reciprocal axes of the conventional cell.", "The remaining notes are on the crystal's structure and ground state.", "Where the moments lie on non-metals, the gap in r²SCAN can be far narrower than a hybrid functional's.", "r²SCAN can choose the wrong magnetic order, or give one to a crystal that really has none."], "caution": "Some of these results are doubtful; see the notes after them.", "values": {"electron_mass_mₑ": 5.1, "electron_masses_by_direction_mₑ": {"at 21° from b": 2.8, "at 14° from [1−11]": 6.9, "at 25° from [11−1]": 11}, "electron_density_of_states_mass_mₑ": 4.6, "effective_density_of_conduction_states_at_300_K_per_cm3": 2.5e+20, "conduction_bottom_at": "zone-boundary point k = (0, 0.5, 0.5)", "distance_to_the_next_conduction_band_of_its_spin_eV": 0.04, "distance_to_the_conduction_bottom_of_the_other_spin_eV": 4.2, "hole_mass_mₑ": 3.5, "hole_masses_by_direction_mₑ": {"at 14° from [011]": 1.5, "at 13° from a": 7.0, "at 20° from [11−1]": 14}, "hole_density_of_states_mass_mₑ": 4.9, "effective_density_of_valence_states_at_300_K_per_cm3": 2.7e+20, "valence_top_at": "zone-boundary point k = (0.5, 0.5, 0.5)", "distance_to_the_next_valence_band_of_its_spin_eV": 0.08, "distance_to_the_valence_top_of_the_other_spin_eV": 0.6}, "structure": {"cell": {"a": 4.492, "b": 4.551, "c": 8.851, "alpha": 76.79, "beta": 75.12, "gamma": 89.31}, "sites": [["K", "2i", 0.3656, 0.3864, 0.2768], ["Na", "1a", 0, 0, 0], ["O", "2i", 0.037, 0.535, 0.9203], ["O", "2i", 0.1953, 0.274, 0.6283], ["O", "2i", 0.1766, 0.0132, 0.6008], ["O", "2i", 0.4593, 0.9691, 0.0803]], "relaxed_in": "r²SCAN", "starting_structure": "a calculated one from the Alexandria database"}, "ground_state": {"method": "r²SCAN", "program": "dft", "energy_above_hull_meV_per_atom": 0, "magnetic_order": "ferromagnetic"}, "notes_on_the_results": {"notes": ["HSE06 puts the conduction bottom at zone-boundary point k = (0.5, −0.5, 0), so the electrons' masses may differ from these.", "The gap of these bands, 0.18 eV, is well under HSE06's, 0.63, so their edges may be other states than the real ones, or have other shapes.", "The remaining notes are on the crystal's structure and ground state.", "The crystal's relaxation moved far from the starting structure."], "on_the_method": {"known_error": "We have no test on magnets or on bands as narrow as its electrons' and holes', whose masses depend strongly on the functional, and whose real carriers often hop as small polarons."}}, "run_times": {"this_property": ["r²SCAN single point with band energies, 5 runs (11 atoms, 270 k-points, spin-polarised): from 27 s (bands at 170 k-points) to 45 s (bands at 320 k-points) on 16 vCPUs (Intel Xeon), summing to 2.9 min.", "BoltzTraP2, band interpolation and Boltzmann transport (11 atoms, 8 bands, 708 irreducible k-points): 24 s on 4 vCPUs (AMD EPYC).", "Together these used 48 vCPU-minutes."]}}